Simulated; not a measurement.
{"formula": "Ag2HgSnTe2S2", "space_group": "C2", "property": "point defect", "of": {"defect": "Li on Hg's site"}, "method": {"name": "HSE06 supercell at one k-point, with the atoms held where r²SCAN+rVV10 left them after a search in PBEsol, and corrected for its size", "program": "VASP 6.6.1, with our DFT code for the band gap and the permittivities, and pydefect 0.10.1 for the correction"}, "notes": ["Only the nearest neighbours are listed, so longer bonds may be left out.", "A shallow level's depth isn't the hybrid's own, since the model takes its mass and permittivity from the study in r²SCAN.", "The remaining notes are on the crystal's structure and ground state.", "The ground state's two gaps alone don't show whether spin–orbit coupling has inverted the bands.", "r²SCAN+rVV10 puts Cu's and Ag's filled d levels too high, so such a compound's gap is typically 0.6 to 1.1 eV too narrow, and can close."], "caution": "Some of these results are doubtful; see the notes after them.", "values": {"host_band_gap_eV": 0.65, "stable_charges": [0, -1], "transition_levels": [{"charges": "0/-1", "above_valence_band_eV": 0.12, "below_conduction_band_eV": 0.53, "kind": "shallow acceptor"}]}, "structure": {"cell": {"a": 13.695, "b": 6.025, "c": 6.037, "beta": 115.1}, "sites": [["Ag", "4c", 0.247, 0, 0.3164], ["Hg", "2a", 0, 0.5451, 0], ["Sn", "2b", 0, 0.0584, 0.5], ["Te", "4c", 0.1405, 0.7852, 0.8666], ["S", "4c", 0.1143, 0.2687, 0.3588]], "relaxed_in": "r²SCAN+rVV10", "starting_structure": "a calculated one from the Open Quantum Materials Database"}, "ground_state": {"method": "r²SCAN+rVV10", "program": "our DFT code", "energy_above_hull_meV_per_atom": 59, "magnetic_order": "none"}, "notes_on_the_results": {"notes": ["Charges from +1 to −1 were calculated, in a supercell of 48 atoms whose images lie 11.4 Å apart. There, at one mean-value k-point, away from Γ, VASP relaxed ten defect structures with PBEsol, and then, with r²SCAN+rVV10, the best at each charge that the defect held. A relaxation stops, often at its first step in the second functional, once it is predicted to gain under 4 meV more in the first or 8 meV in the second, and that gain is counted. One that runs out of steps may have up to 50 meV left. The size correction (after Kumagai and Oba) uses a static permittivity of 13.5 to 17.2 by axis, from our DFT code's perturbation theory with r²SCAN. That functional gives this crystal a direct gap of only 0.26 eV, so the permittivity is a rough one, from a coarse k-mesh that avoids the points of high symmetry.", "VASP then ran HSE06 on two of the defect's structures and on the perfect cell, with the atoms held. Those are the states that were stable in r²SCAN or might become so, and the hybrid hasn't tested any other charge. The valence-band top is the perfect cell's highest level, moved by r²SCAN's step from its k-point to the true top, and the gap of 0.7 eV is HSE06's by our DFT code. These values leave out spin–orbit coupling, which narrows the ground state's gap by 0.07 eV.", "As the Fermi level rises through the gap, the defect's charge goes from 0 to −1. (0/−1) is shallow: no deeper state of its hole was found, and a hydrogen-like model with a calculated band mass of 2 free-electron masses binds it by roughly 0.12 eV. No positive state was found to be stable in the gap.", "Counting from the valence-band top, the study from r²SCAN+rVV10's energies, in the same gap, has (0/−1) shallow, about 0.12 eV from the valence-band top by a hydrogen-like model.", "At a charge of −1, it has 2 S at 2.47 Å and 2 Te at 2.79 Å, where Hg had 2 S at 2.65 Å and 2 Te at 2.79 Å, and lies 0.3 Å off the site."], "on_the_method": {"known_error": "Only two deep acceptors' levels were checked, which were 0.06 and 0.13 eV deeper than measured."}}, "run_times": {"this_property": ["Our DFT code, r²SCAN single point, 2 runs (8 atoms): 6 s (48 k-points) and 18 s (200 k-points) on 4 vCPUs (AMD EPYC).", "Our DFT code, r²SCAN single point with band energies (8 atoms, 96 k-points, bands at 194 k-points): 19 s on 16 vCPUs (AMD EPYC).", "Our DFT code, r²SCAN single point with band energies, 3 runs (8 atoms, 96 k-points): from 13 s (bands at 6 k-points) to 19 s (bands at 16 k-points) on 4 vCPUs (AMD EPYC), summing to 48 s.", "Our DFT code, HSE06 single point with band energies, 2 runs (8 atoms, 75 k-points): 2.7 min (bands at 5 k-points) and 2.9 min (bands at 2 k-points) on 16 vCPUs.", "Our DFT code, HSE06 single point (8 atoms, 75 k-points): 60 s on 16 vCPUs (AMD EPYC).", "Our DFT code, r²SCAN single point with band energies (8 atoms, 75 k-points, bands at 4 k-points): 10 s on 4 vCPUs (AMD EPYC 9R45).", "Our DFT code, r²SCAN DFPT permittivity and Born charges with their ground state (8 atoms, 48 k-points): 8.1 min on 4 vCPUs (Intel Xeon 6975P-C).", "Our DFT code, r²SCAN DFPT Γ-point phonons with their ground state (8 atoms, 48 k-points): 46 min on 4 vCPUs (AMD EPYC).", "pydefect, finite-size charge corrections, 10 runs: 1 to 3 s each on 4 vCPUs, summing to 16 s.", "Its runs, timed or not, include those on the perfect crystal, and the semilocal search for the defect's structures."]}}